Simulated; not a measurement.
{"formula": "CeNiGa", "space_group": "P-62m", "property": "plasma frequency and Fermi velocity", "method": {"name": "r²SCAN", "program": "The DFT code and BoltzTraP2 26.3.1", "known_error": "In our tests on 28 metals, its plasma frequencies missed the measured ones by 13% in the median and were mostly too high, most of all in the magnets Fe and FeSn, at 1.7 and 2.6 times the measured."}, "notes": ["BoltzTraP2 interpolated the bands from 680 irreducible k-points. The sums over the Fermi surface are at 300 K, without spin–orbit coupling. The plasma frequency is Drude's, unscreened. All electrons are taken to have one mean free path λ, which isn't calculated. Correlations that make electrons heavier are left out.", "Where Ce's 4f states lie at the Fermi level, their correlation can make the real velocity and plasma frequency far lower.", "The remaining notes are on the crystal's structure and ground state.", "r²SCAN leaves the 4f electron of trivalent Ce at the Fermi level, which can make an insulator a metal. A partly filled 4f shell has several states in r²SCAN, and a calculation can end in one that is up to 0.1 eV per atom above the lowest."], "structure": {"cell": {"a": 6.858, "c": 3.964}, "sites": [["Ce", "3f", 0.4223, 0, 0], ["Ni", "1a", 0, 0, 0], ["Ni", "2d", "1/3", "2/3", 0.5], ["Ga", "3g", 0.7653, 0, 0.5]], "relaxed_in": "r²SCAN", "starting_structure": "a calculated one from the Materials Project"}, "values": {"plasma_frequency_eV": 1.94, "rms_fermi_velocity_1e5_m_per_s": 2.07, "resistivity_times_mean_free_path_1e-16_ohm_m2": 30.2, "lowest_plasma_frequency_eV": 1.53, "highest_plasma_frequency_eV": 2.56, "resistivity_times_mean_free_path_along_best_axis_1e-16_ohm_m2": 16.6, "resistivity_times_mean_free_path_along_worst_axis_1e-16_ohm_m2": 51.4}, "ground_state": {"method": "r²SCAN", "program": "dft", "energy_above_hull_meV_per_atom": 0, "magnetic_order": "none"}, "notes_on_the_results": {"notes": ["The plasma frequency is 1.53 eV in the ab plane and 2.56 along c, with a root mean square of 1.94. On their own k-mesh, these sums have 0.60 states per eV and atom at the Fermi level.", "The resistivity times λ is 51.4 × 10⁻¹⁶ Ω m² in the ab plane and 16.6 along c, with a harmonic mean of 30.2."]}, "run_times": {"this_property": ["r²SCAN single point with band energies, 2 runs (9 atoms, 360 k-points): 99 s (bands at 56 k-points) and 2.1 min (bands at 126 k-points) on 4 vCPUs (AMD EPYC).", "r²SCAN single point with band energies, 5 runs (9 atoms, 360 k-points): from 33 s (bands at 288 k-points) to 67 s (bands at 680 k-points) on 16 vCPUs (AMD EPYC), summing to 3.5 min.", "BoltzTraP2, band interpolation and Boltzmann transport, 4 runs (9 atoms, 12 bands): from 5 s (56 irreducible k-points) to 11 s (680 irreducible k-points) on 4 vCPUs (AMD EPYC), summing to 30 s.", "Together these used 74 vCPU-minutes."]}}